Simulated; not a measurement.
{"material": "amorphous ZrO₂ on InGaP₂", "family": "amorphous insulators on silicon, germanium and other cubic channels", "design": {"channel": "InGaP2", "host": "Zr", "guest": null, "share": 0.4, "nitrogen": 0}, "what": "one periodic stack of amorphous ZrO₂ and InGaP₂(001), with two interfaces", "formula": "Ga24In24Zr42O96P40", "method": "A stack is periodic, with two abrupt interfaces on InGaP₂(001), and has no native oxide, interlayer, hydrogen or fixed charge. Both of the channel's faces end in Ga and In. The insulator has just enough extra anions to take the electrons of the faces' cut bonds. The channel is an unstrained, ordered cell of eight atoms, and not a random alloy. The insulator was melted and quenched between the faces by the learned potential PET-MAD, with every mass set to 25 u, under restraints that keep the channel whole, its back bonds free of anions, the anions apart and the film unpolarised. Then r²SCAN relaxed it for up to about eight steps at one k-point, with the channel's inner planes held, and lined up the two sides by the potentials at their atoms. The insulator's edges are medians over 6 cells of the glass alone, which PET-MAD quenched and r²SCAN relaxed. They are from PBE0 with 1/ε∞ of exact exchange, in one snapshot of PET-MAD's zero-point and 300 K vibrations. The channel's edges are HSE06's at r²SCAN's lattice, with the valence edge raised as spin–orbit coupling raises r²SCAN's. The code is our DFT code, but for the channel's lattice and spin–orbit shift and the glass's ε∞, which are VASP's.", "check_against_measurements": {"summary": "This method failed its check, against internal photoemission from one group on 12 channels and photoemission from seven groups on silicon. Between channels, a change in the insulator's conduction edge over the channel's valence edge was 0.68 eV off (root mean square), where 0.5 was allowed and predicting no change gives 0.70. A change of insulator was 0.69 eV off for electrons, against 0.64, and 0.87 for holes, against 0.92. Without silica, both were about twice as far off as predicting no change. Against internal photoemission, the conduction edges of insulators other than silica lay 0.5 eV too low on silicon, on average, and 0.5 eV too high on germanium. Barriers for holes were 0.7 eV too high on average, and Al₂O₃'s and HfO₂'s on silicon 0.9 to 2.3 eV too high. Nine of the alloy channels weren't compared, SiGe among them. The channel's gap, which the barrier for electrons subtracts, is unchecked, as are the density, the permittivity and the bonds.", "properties": {}}, "caveats": ["The potential feels no long-range field, and it sets where the ions near the interface end up, and so the interface's dipole. Melting eight pairs again in r²SCAN moved their mean barriers by up to 0.7 eV, and the standard errors leave that out.", "A stack has a gap if r²SCAN gives it over 0.3 eV at its one k-point. The others are averaged in, and the mean is unsound if they are the majority.", "By our own rule, a cell is partly crystallised if its cations' strongest Bragg peak is over half a perfect crystal's. Glassy ones have 0.15 to 0.4 of it, and some lie between.", "The hybrid's gaps of these glasses can miss those of real films by about 2 eV either way. Silica's is 9.9 eV against a measured 8.9 (Afanas'ev and Stesmans, 2000)."], "this_stack": {"electron_barrier_ev": 1.31, "hole_barrier_ev": 2.396, "r2scan_gap_at_one_k_point_ev": 1.869}, "mean_of_all_stacks": {"electron_barrier_ev": 1.268, "hole_barrier_ev": 2.438, "percent_with_a_gap": 100.0}, "partly_crystallised": false, "strongest_bragg_peak_of_the_cations": 0.23, "mean_atom_of_the_channel_faces": {"bonds_to_insulator_anions": 2.25, "bonds_to_insulator_cations": 0.0, "bonds_along_the_face": 0.0, "share_with_under_four_bonds": 0.062}, "largest_force_left_ev_angstrom": 1.049, "quench_ps": 13.8, "structure_from_learned_potential": {"lattice_angstrom": [[11.355, 0.0, 0.0], [0.0, 11.355, 0.0], [0.0, 0.0, 31.12]], "sites_fractional": [["Ga", 0.0022, 0.9969, 0.4506], ["In", 0.2618, 0.2869, 0.4686], ["Ga", 0.0075, 0.4576, 0.4667], ["In", 0.2401, 0.7431, 0.4528], ["Ga", 0.5009, 0.021, 0.4594], ["In", 0.7428, 0.2319, 0.4669], ["Ga", 0.5285, 0.4933, 0.4515], ["In", 0.7745, 0.7645, 0.4632], ["P", 0.1205, 0.3733, 0.4093], ["P", 0.3783, 0.1394, 0.4151], ["P", 0.1195, 0.8758, 0.4069], ["P", 0.3961, 0.6267, 0.4142], ["P", 0.6333, 0.3642, 0.408], ["P", 0.8805, 0.1271, 0.4109], ["P", 0.6166, 0.8791, 0.4185], ["P", 0.8953, 0.6281, 0.4143], ["Ga", 0.9992, 0.2499, 0.3653], ["In", 0.2569, 0.01, 0.3657], ["Ga", 0.997, 0.7472, 0.3647], ["In", 0.2531, 0.5035, 0.3654], ["Ga", 0.5012, 0.2514, 0.3664], ["In", 0.7473, 0.9991, 0.3663], ["Ga", 0.5053, 0.7561, 0.3671], ["In", 0.759, 0.5078, 0.3665], ["P", 0.1144, 0.125, 0.3193], ["P", 0.3856, 0.375, 0.3193], ["P", 0.1144, 0.625, 0.3193], ["P", 0.3856, 0.875, 0.3193], ["P", 0.6144, 0.125, 0.3193], ["P", 0.8856, 0.375, 0.3193], ["P", 0.6144, 0.625, 0.3193], ["P", 0.8856, 0.875, 0.3193], ["Ga", 0.0, 0.0, 0.2737], ["In", 0.25, 0.25, 0.2737], ["Ga", 0.0, 0.5, 0.2737], ["In", 0.25, 0.75, 0.2737], ["Ga", 0.5, 0.0, 0.2737], ["In", 0.75, 0.25, 0.2737], ["Ga", 0.5, 0.5, 0.2737], ["In", 0.75, 0.75, 0.2737], ["P", 0.1144, 0.375, 0.228], ["P", 0.3856, 0.125, 0.228], ["P", 0.1144, 0.875, 0.228], ["P", 0.3856, 0.625, 0.228], ["P", 0.6144, 0.375, 0.228], ["P", 0.8856, 0.125, 0.228], ["P", 0.6144, 0.875, 0.228], ["P", 0.8856, 0.625, 0.228], ["Ga", 0.0, 0.25, 0.1824], ["In", 0.25, 0.0, 0.1824], ["Ga", 0.0, 0.75, 0.1824], ["In", 0.25, 0.5, 0.1824], ["Ga", 0.5, 0.25, 0.1824], ["In", 0.75, 0.0, 0.1824], ["Ga", 0.5, 0.75, 0.1824], ["In", 0.75, 0.5, 0.1824], ["P", 0.1144, 0.125, 0.1368], ["P", 0.3856, 0.375, 0.1368], ["P", 0.1144, 0.625, 0.1368], ["P", 0.3856, 0.875, 0.1368], ["P", 0.6144, 0.125, 0.1368], ["P", 0.8856, 0.375, 0.1368], ["P", 0.6144, 0.625, 0.1368], ["P", 0.8856, 0.875, 0.1368], ["Ga", 0.002, 0.999, 0.0913], ["In", 0.2496, 0.2544, 0.0899], ["Ga", 0.0044, 0.4958, 0.0903], ["In", 0.2565, 0.7455, 0.0905], ["Ga", 0.5041, 0.997, 0.0894], ["In", 0.757, 0.244, 0.0901], ["Ga", 0.503, 0.4966, 0.0893], ["In", 0.7491, 0.7519, 0.0909], ["P", 0.1215, 0.3803, 0.0401], ["P", 0.3905, 0.1284, 0.0457], ["P", 0.1214, 0.8759, 0.0467], ["P", 0.3885, 0.6218, 0.0414], ["P", 0.6276, 0.374, 0.0445], ["P", 0.8913, 0.118, 0.0433], ["P", 0.6206, 0.8712, 0.0395], ["P", 0.8919, 0.6276, 0.0473], ["Ga", 0.0205, 0.2297, 0.998], ["In", 0.2469, 0.0113, 0.0028], ["Ga", 0.0016, 0.7573, 0.0023], ["In", 0.2312, 0.5339, 0.9917], ["Ga", 0.5047, 0.2523, 0.0003], ["In", 0.7725, 0.9816, 0.994], ["Ga", 0.5232, 0.7226, 0.9948], ["In", 0.7562, 0.5141, 0.0001], ["O", 0.0825, 0.4919, 0.8917], ["Zr", 0.4103, 0.7759, 0.6419], ["O", 0.2663, 0.0637, 0.6009], ["Zr", 0.671, 0.7654, 0.5785], ["O", 0.7928, 0.8411, 0.6122], ["Zr", 0.9665, 0.6543, 0.8128], ["O", 0.4258, 0.3909, 0.482], ["Zr", 0.7515, 0.2161, 0.7323], ["O", 0.2155, 0.256, 0.9052], ["O", 0.2725, 0.905, 0.7797], ["O", 0.3087, 0.9926, 0.9395], ["Zr", 0.9223, 0.9105, 0.9052], ["Zr", 0.0874, 0.4862, 0.6329], ["O", 0.0245, 0.2833, 0.7336], ["Zr", 0.8458, 0.9623, 0.5455], ["Zr", 0.7664, 0.6597, 0.8944], ["Zr", 0.1568, 0.8483, 0.7279], ["O", 0.947, 0.7125, 0.879], ["O", 0.3708, 0.6044, 0.6722], ["Zr", 0.9218, 0.6948, 0.704], ["O", 0.5902, 0.1682, 0.6834], ["O", 0.6077, 0.6511, 0.7517], ["Zr", 0.4333, 0.4937, 0.6215], ["O", 0.2572, 0.4396, 0.6091], ["Zr", 0.8874, 0.9569, 0.6552], ["Zr", 0.3356, 0.5527, 0.7351], ["O", 0.8204, 0.511, 0.8567], ["Zr", 0.4435, 0.2308, 0.7199], ["Zr", 0.5011, 0.2751, 0.5249], ["O", 0.8069, 0.7181, 0.531], ["O", 0.0196, 0.8353, 0.6716], ["O", 0.9495, 0.3164, 0.9563], ["Zr", 0.2526, 0.2487, 0.6007], ["O", 0.1056, 0.0145, 0.7421], ["O", 0.5772, 0.4285, 0.6521], ["O", 0.4369, 0.3975, 0.7424], ["O", 0.7711, 0.6015, 0.6819], ["O", 0.2018, 0.4514, 0.7348], ["O", 0.0932, 0.8663, 0.9153], ["O", 0.8586, 0.0629, 0.601], ["Zr", 0.1757, 0.0851, 0.9064], ["O", 0.8816, 0.9332, 0.8381], ["Zr", 0.7242, 0.5005, 0.7445], ["O", 0.2712, 0.1632, 0.7207], ["O", 0.6832, 0.9042, 0.5379], ["O", 0.5629, 0.9983, 0.8827], ["O", 0.8983, 0.8502, 0.9708], ["O", 0.7294, 0.727, 0.828], ["Zr", 0.9251, 0.2212, 0.6236], ["Zr", 0.4174, 0.8938, 0.9005], ["O", 0.7472, 0.1055, 0.8491], ["O", 0.582, 0.1463, 0.4856], ["O", 0.9448, 0.5567, 0.5094], ["O", 0.5275, 0.8751, 0.6014], ["Zr", 0.541, 0.4575, 0.9243], ["O", 0.4945, 0.3718, 0.5792], ["O", 0.2785, 0.554, 0.9272], ["O", 0.1382, 0.6896, 0.8322], ["Zr", 0.1025, 0.1605, 0.7018], ["O", 0.4758, 0.8039, 0.9476], ["O", 0.4186, 0.9599, 0.5062], ["O", 0.0403, 0.5822, 0.6819], ["O", 0.5926, 0.2397, 0.7594], ["O", 0.8816, 0.3551, 0.4872], ["O", 0.5989, 0.5962, 0.8823], ["O", 0.5159, 0.1371, 0.5773], ["Zr", 0.9294, 0.4158, 0.9062], ["O", 0.765, 0.376, 0.6988], ["O", 0.0153, 0.7584, 0.7567], ["O", 0.0566, 0.0493, 0.6479], ["O", 0.5813, 0.1522, 0.9639], ["Zr", 0.2504, 0.4132, 0.8856], ["O", 0.6795, 0.3508, 0.9121], ["O", 0.9279, 0.4116, 0.6218], ["O", 0.8529, 0.6091, 0.7595], ["Zr", 0.2434, 0.0822, 0.7927], ["O", 0.3909, 0.2674, 0.6491], ["Zr", 0.0051, 0.2246, 0.514], ["O", 0.747, 0.2837, 0.6159], ["O", 0.062, 0.6156, 0.5913], ["O", 0.7908, 0.0496, 0.9323], ["Zr", 0.7553, 0.4641, 0.6387], ["O", 0.4987, 0.6501, 0.6028], ["Zr", 0.9205, 0.1165, 0.8285], ["Zr", 0.6975, 0.923, 0.84], ["Zr", 0.568, 0.648, 0.8206], ["Zr", 0.0092, 0.7061, 0.5412], ["O", 0.1011, 0.1841, 0.8087], ["Zr", 0.459, 0.3417, 0.8118], ["Zr", 0.3022, 0.7531, 0.8141], ["O", 0.8017, 0.8513, 0.7014], ["O", 0.5137, 0.8342, 0.6887], ["Zr", 0.1557, 0.9177, 0.6175], ["O", 0.7477, 0.8351, 0.8995], ["O", 0.6473, 0.58, 0.4823], ["O", 0.0923, 0.105, 0.4819], ["O", 0.2523, 0.8537, 0.6707], ["O", 0.4772, 0.7995, 0.8375], ["O", 0.0191, 0.4945, 0.8035], ["O", 0.579, 0.26, 0.8481], ["Zr", 0.6527, 0.1451, 0.9064], ["O", 0.6396, 0.9172, 0.7781], ["O", 0.1118, 0.2824, 0.648], ["Zr", 0.1124, 0.3664, 0.7809], ["O", 0.2499, 0.7048, 0.7488], ["O", 0.726, 0.5586, 0.5825], ["O", 0.2906, 0.7731, 0.8817], ["O", 0.4314, 0.4239, 0.8736], ["O", 0.3876, 0.1881, 0.7873], ["O", 0.0531, 0.216, 0.5749], ["Zr", 0.7327, 0.3548, 0.8381], ["Zr", 0.7664, 0.5059, 0.5211], ["O", 0.4418, 0.3704, 0.966], ["O", 0.8706, 0.1329, 0.6807], ["O", 0.6087, 0.5969, 0.9688], ["O", 0.3157, 0.2401, 0.538], ["O", 0.1209, 0.1198, 0.9727], ["O", 0.8503, 0.1238, 0.517], ["O", 0.7942, 0.356, 0.7774], ["O", 0.0189, 0.8768, 0.5748], ["O", 0.1026, 0.6647, 0.9694], ["O", 0.6661, 0.354, 0.5176], ["O", 0.115, 0.3657, 0.5024], ["O", 0.8933, 0.2859, 0.8594], ["O", 0.8385, 0.5453, 0.9402], ["O", 0.9164, 0.8946, 0.4874], ["Zr", 0.5713, 0.2451, 0.626], ["O", 0.2638, 0.3808, 0.8207], ["Zr", 0.6439, 0.814, 0.7289], ["O", 0.3963, 0.6014, 0.7981], ["Zr", 0.1358, 0.6965, 0.903], ["O", 0.2732, 0.0331, 0.8546], ["O", 0.3045, 0.8437, 0.5906], ["O", 0.8501, 0.1189, 0.7702], ["Zr", 0.4175, 0.983, 0.5678], ["O", 0.1477, 0.7127, 0.5059], ["O", 0.008, 0.0679, 0.8868], ["O", 0.6101, 0.4676, 0.8035]]}, "structure_after_r2scan": {"lattice_angstrom": [[11.355, 0.0, 0.0], [0.0, 11.355, 0.0], [0.0, 0.0, 31.12]], "sites_fractional": [["Ga", 0.9944, 0.9929, 0.4488], ["In", 0.226, 0.2425, 0.4702], ["Ga", 0.994, 0.4457, 0.4688], ["In", 0.2334, 0.7403, 0.4593], ["Ga", 0.4899, 0.0061, 0.4591], ["In", 0.7256, 0.2155, 0.4657], ["Ga", 0.519, 0.4924, 0.4538], ["In", 0.7767, 0.7531, 0.4648], ["P", 0.1144, 0.3655, 0.4115], ["P", 0.3724, 0.1315, 0.4152], ["P", 0.1177, 0.8687, 0.4088], ["P", 0.3889, 0.6273, 0.4166], ["P", 0.6247, 0.3617, 0.41], ["P", 0.8758, 0.1261, 0.4099], ["P", 0.6158, 0.8698, 0.4196], ["P", 0.8951, 0.6197, 0.4154], ["Ga", 0.9965, 0.2482, 0.3648], ["In", 0.2519, 0.0033, 0.3656], ["Ga", 0.9947, 0.743, 0.3654], ["In", 0.2491, 0.4991, 0.3674], ["Ga", 0.4966, 0.2482, 0.3666], ["In", 0.743, 0.9935, 0.3665], ["Ga", 0.5021, 0.7527, 0.3678], ["In", 0.7548, 0.5024, 0.3673], ["P", 0.1144, 0.125, 0.3193], ["P", 0.3856, 0.375, 0.3193], ["P", 0.1144, 0.625, 0.3193], ["P", 0.3856, 0.875, 0.3193], ["P", 0.6144, 0.125, 0.3193], ["P", 0.8856, 0.375, 0.3193], ["P", 0.6144, 0.625, 0.3193], ["P", 0.8856, 0.875, 0.3193], ["Ga", 0.0, 0.0, 0.2737], ["In", 0.25, 0.25, 0.2737], ["Ga", 0.0, 0.5, 0.2737], ["In", 0.25, 0.75, 0.2737], ["Ga", 0.5, 0.0, 0.2737], ["In", 0.75, 0.25, 0.2737], ["Ga", 0.5, 0.5, 0.2737], ["In", 0.75, 0.75, 0.2737], ["P", 0.1144, 0.375, 0.228], ["P", 0.3856, 0.125, 0.228], ["P", 0.1144, 0.875, 0.228], ["P", 0.3856, 0.625, 0.228], ["P", 0.6144, 0.375, 0.228], ["P", 0.8856, 0.125, 0.228], ["P", 0.6144, 0.875, 0.228], ["P", 0.8856, 0.625, 0.228], ["Ga", 0.0, 0.25, 0.1824], ["In", 0.25, 0.0, 0.1824], ["Ga", 0.0, 0.75, 0.1824], ["In", 0.25, 0.5, 0.1824], ["Ga", 0.5, 0.25, 0.1824], ["In", 0.75, 0.0, 0.1824], ["Ga", 0.5, 0.75, 0.1824], ["In", 0.75, 0.5, 0.1824], ["P", 0.1144, 0.125, 0.1368], ["P", 0.3856, 0.375, 0.1368], ["P", 0.1144, 0.625, 0.1368], ["P", 0.3856, 0.875, 0.1368], ["P", 0.6144, 0.125, 0.1368], ["P", 0.8856, 0.375, 0.1368], ["P", 0.6144, 0.625, 0.1368], ["P", 0.8856, 0.875, 0.1368], ["Ga", 0.0008, 0.9997, 0.092], ["In", 0.249, 0.2549, 0.0901], ["Ga", 0.003, 0.4979, 0.0901], ["In", 0.2549, 0.7466, 0.0892], ["Ga", 0.5019, 0.9997, 0.089], ["In", 0.7521, 0.2485, 0.0901], ["Ga", 0.4992, 0.5017, 0.0892], ["In", 0.746, 0.7543, 0.0907], ["P", 0.1248, 0.3844, 0.0404], ["P", 0.39, 0.1339, 0.0432], ["P", 0.1196, 0.8807, 0.0458], ["P", 0.3855, 0.6236, 0.0394], ["P", 0.6226, 0.3824, 0.0439], ["P", 0.8891, 0.1196, 0.045], ["P", 0.6116, 0.8726, 0.0391], ["P", 0.8908, 0.6312, 0.0477], ["Ga", 0.0178, 0.2371, 0.0023], ["In", 0.2386, 0.0205, 0.0012], ["Ga", 0.0021, 0.7593, 0.0015], ["In", 0.2457, 0.5189, 0.9857], ["Ga", 0.4855, 0.2812, 0.0008], ["In", 0.7726, 0.9778, 0.9981], ["Ga", 0.5142, 0.7284, 0.9907], ["In", 0.7436, 0.5308, 0.0008], ["O", 0.0338, 0.5084, 0.889], ["Zr", 0.395, 0.7676, 0.6427], ["O", 0.2536, 0.052, 0.6001], ["Zr", 0.656, 0.7471, 0.5802], ["O", 0.7654, 0.808, 0.6208], ["Zr", 0.959, 0.6, 0.8222], ["O", 0.4256, 0.3914, 0.486], ["Zr", 0.7378, 0.1949, 0.7351], ["O", 0.17, 0.2832, 0.8931], ["O", 0.2406, 0.8875, 0.7861], ["O", 0.2932, 0.0137, 0.937], ["Zr", 0.9049, 0.8995, 0.9066], ["Zr", 0.0827, 0.456, 0.6435], ["O", 0.0056, 0.2596, 0.7214], ["Zr", 0.8289, 0.9398, 0.5435], ["Zr", 0.7386, 0.6471, 0.8988], ["Zr", 0.1367, 0.8278, 0.7295], ["O", 0.9333, 0.7198, 0.8764], ["O", 0.3714, 0.594, 0.673], ["Zr", 0.9039, 0.6771, 0.7129], ["O", 0.5823, 0.1526, 0.6882], ["O", 0.5952, 0.6374, 0.7554], ["Zr", 0.4286, 0.4881, 0.6215], ["O", 0.2564, 0.4292, 0.616], ["Zr", 0.8634, 0.9283, 0.6582], ["Zr", 0.3216, 0.5355, 0.7333], ["O", 0.8142, 0.5144, 0.8543], ["Zr", 0.4359, 0.2136, 0.7248], ["Zr", 0.4836, 0.2646, 0.5234], ["O", 0.8149, 0.7318, 0.5364], ["O", 0.997, 0.8177, 0.6807], ["O", 0.9347, 0.3174, 0.9626], ["Zr", 0.277, 0.2417, 0.6021], ["O", 0.1117, 0.0023, 0.7369], ["O", 0.5684, 0.4106, 0.6487], ["O", 0.4262, 0.383, 0.7418], ["O", 0.7556, 0.5772, 0.6884], ["O", 0.1851, 0.4396, 0.7187], ["O", 0.0695, 0.8585, 0.9224], ["O", 0.8319, 0.0282, 0.6019], ["Zr", 0.1572, 0.1113, 0.9049], ["O", 0.8331, 0.95, 0.8448], ["Zr", 0.7112, 0.4796, 0.7477], ["O", 0.2457, 0.1869, 0.7311], ["O", 0.6631, 0.8894, 0.5403], ["O", 0.5463, 0.9907, 0.882], ["O", 0.8866, 0.8484, 0.9731], ["O", 0.6939, 0.718, 0.833], ["Zr", 0.8916, 0.1895, 0.6253], ["Zr", 0.3839, 0.9001, 0.8992], ["O", 0.7273, 0.1566, 0.8498], ["O", 0.5647, 0.1341, 0.4863], ["O", 0.9267, 0.5419, 0.5124], ["O", 0.5112, 0.8625, 0.6035], ["Zr", 0.5212, 0.4153, 0.9148], ["O", 0.4488, 0.3362, 0.5847], ["O", 0.2419, 0.5501, 0.9187], ["O", 0.1457, 0.6322, 0.8369], ["Zr", 0.1037, 0.143, 0.695], ["O", 0.4439, 0.8121, 0.9471], ["O", 0.404, 0.9395, 0.5045], ["O", 0.0113, 0.568, 0.6849], ["O", 0.5819, 0.2282, 0.7655], ["O", 0.8589, 0.3443, 0.4876], ["O", 0.58, 0.5644, 0.8827], ["O", 0.497, 0.1178, 0.5812], ["Zr", 0.9004, 0.4052, 0.9115], ["O", 0.7421, 0.3536, 0.7011], ["O", 0.01, 0.7326, 0.7635], ["O", 0.0318, 0.0311, 0.6474], ["O", 0.5473, 0.2175, 0.9512], ["Zr", 0.1992, 0.4395, 0.8678], ["O", 0.7069, 0.3632, 0.9096], ["O", 0.9197, 0.3793, 0.6336], ["O", 0.8439, 0.5815, 0.7676], ["Zr", 0.2272, 0.07, 0.7925], ["O", 0.3846, 0.2304, 0.6564], ["Zr", 0.9748, 0.2112, 0.5146], ["O", 0.7305, 0.266, 0.6158], ["O", 0.0541, 0.5752, 0.5971], ["O", 0.7675, 0.0444, 0.9347], ["Zr", 0.7522, 0.4469, 0.6427], ["O", 0.491, 0.6415, 0.6011], ["Zr", 0.9034, 0.1236, 0.8315], ["Zr", 0.6671, 0.8932, 0.8428], ["Zr", 0.5437, 0.6244, 0.822], ["Zr", 0.0028, 0.6763, 0.5489], ["O", 0.0834, 0.172, 0.8044], ["Zr", 0.4389, 0.3309, 0.8128], ["Zr", 0.2842, 0.7337, 0.8156], ["O", 0.7797, 0.8282, 0.7074], ["O", 0.4902, 0.826, 0.6915], ["Zr", 0.1444, 0.9098, 0.6164], ["O", 0.7282, 0.8203, 0.9046], ["O", 0.6413, 0.5721, 0.4871], ["O", 0.0831, 0.1004, 0.4827], ["O", 0.2326, 0.8389, 0.6697], ["O", 0.4544, 0.7789, 0.8386], ["O", 0.0322, 0.4471, 0.805], ["O", 0.5469, 0.2796, 0.8637], ["Zr", 0.6367, 0.1348, 0.906], ["O", 0.6161, 0.908, 0.7804], ["O", 0.13, 0.257, 0.6425], ["Zr", 0.1101, 0.3352, 0.768], ["O", 0.2465, 0.6924, 0.747], ["O", 0.7243, 0.543, 0.5852], ["O", 0.2575, 0.7858, 0.8796], ["O", 0.3877, 0.4236, 0.8695], ["O", 0.3839, 0.1661, 0.7907], ["O", 0.9978, 0.1929, 0.5752], ["Zr", 0.7207, 0.3411, 0.841], ["Zr", 0.7515, 0.4813, 0.5235], ["O", 0.4157, 0.4042, 0.9675], ["O", 0.8307, 0.0973, 0.6817], ["O", 0.6118, 0.6163, 0.9642], ["O", 0.3045, 0.216, 0.5342], ["O", 0.1175, 0.137, 0.9714], ["O", 0.8248, 0.1049, 0.515], ["O", 0.7869, 0.3395, 0.7794], ["O", 0.0087, 0.8508, 0.5787], ["O", 0.1018, 0.6597, 0.9714], ["O", 0.6505, 0.3371, 0.525], ["O", 0.0908, 0.3467, 0.5051], ["O", 0.8961, 0.2902, 0.8596], ["O", 0.8348, 0.5545, 0.9421], ["O", 0.9029, 0.8944, 0.4838], ["Zr", 0.5587, 0.2237, 0.6294], ["O", 0.2568, 0.3697, 0.8062], ["Zr", 0.6197, 0.8016, 0.732], ["O", 0.3805, 0.5817, 0.7972], ["Zr", 0.1124, 0.6913, 0.906], ["O", 0.2572, 0.0411, 0.856], ["O", 0.2908, 0.8302, 0.5898], ["O", 0.8406, 0.102, 0.7728], ["Zr", 0.4047, 0.9668, 0.5667], ["O", 0.1349, 0.695, 0.5103], ["O", 0.997, 0.0575, 0.8854], ["O", 0.5945, 0.448, 0.8044]]}, "definitions": "The barrier for holes is the channel's valence edge less the insulator's, and that for electrons is the insulator's conduction edge less the channel's. By our own rule, the glass's valence edge passes over one filled level for every 20 anions, which in oxides usually puts it 0.2 to 0.7 eV under the highest, and with nitrogen can put it further. Its conduction edge passes over up to as many empty levels that are spread over fewer than ten atoms.", "run_times": ["r²SCAN and HSE06 on the channel's crystal in our DFT code (8 atoms): 85 s on 16 vCPUs (Intel Xeon).", "melt, quench and vibrations of the glass with PET-MAD, 6 runs (99 atoms): 888 to 1,535 s each on 4 vCPUs (AMD EPYC, Intel Xeon).", "r²SCAN relaxation of the glass in our DFT code, 6 runs (99 atoms): 70 to 394 s each on 16 vCPUs (AMD EPYC, Intel Xeon).", "levels of the glass in our DFT code, once with HSE06 and twice with dielectric-dependent PBE0, 6 runs (99 atoms): 195 to 486 s each on 16 vCPUs (AMD EPYC, Intel Xeon).", "melt and quench of the insulator on the channel with PET-MAD, 10 runs (226 atoms): 668 to 1,276 s each on 16 vCPUs (AMD EPYC, Intel Xeon).", "r²SCAN relaxation of the stack in our DFT code, 10 runs (226 atoms): 157 to 499 s each on 16 vCPUs (AMD EPYC, Intel Xeon)."]}